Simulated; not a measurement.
{"formula": "CaYAu2", "space_group": "P4/mmm", "property": "Mössbauer parameters", "of": {"nucleus": "197Au"}, "method": {"name": "r²SCAN", "program": "dft", "known_error": "Those of linear gold(I) were 11 to 38% too small, and those of square-planar gold(III) up to 1.9 mm/s off, most of all where the measured one is near zero."}, "notes": ["Spin–orbit coupling is left out, which can move the gradients at and beside Au. In our tests it moved some heavy elements' by next to nothing, and Bi's in Bi₂Se₃ by over half.", "The line was fitted to shifts from −1.47 to +2.45 mm/s, so one outside that range may be further off."], "caution": "The crystal's structure or ground state is in some doubt; see the notes after the results.", "structure": {"cell": {"a": 5.103, "c": 3.539}, "sites": [["Ca", "1a", 0, 0, 0], ["Y", "1c", 0.5, 0.5, 0], ["Au", "2e", 0, 0.5, 0.5]], "relaxed_in": "r²SCAN", "starting_structure": "a calculated one from the Alexandria database"}, "values": {"sites": {"Au": {"isomer_shift_mm_per_s": null, "quadrupole_splitting_mm_per_s": -1.04, "Vzz_1e21_V_per_m2": -9.2, "asymmetry": 0.64, "Vzz_axis": "at right angles to c"}}}, "ground_state": {"method": "r²SCAN", "program": "dft", "energy_above_hull_meV_per_atom": 37, "magnetic_order": "none"}, "notes_on_the_results": {"notes": ["The parameters are for atoms at rest. Velocities are for the γ ray of 77.3 keV. The splitting has the sign of eQVzz, for the ground level's tabulated quadrupole moment Q of +547 mb (Stone, IAEA, INDC(NDS)-0833, 2021).", "At Au the isomer shift comes out as +6.25 mm/s.", "By Löwdin's projections in the DFT code, Au's d orbitals hold 9.65 electrons, and dxy + dx²−y² − (dxz + dyz)/2 − dz² is +0.03, with z along the axis of Vzz. These counts move charge from anions to cations, so they compare only between sites with like neighbours, and to about 0.03 electron. A positive imbalance makes Vzz more positive, but uneven p orbitals, which aren't counted, often outweigh it.", "The isomer shift is against a source in Pt, from the density at the nucleus by a straight line that is fitted to the measured shifts of 12 sites. It misses those by nearly a fifth of their range, so the shift isn't given as a value.", "The remaining notes are on the crystal's structure and ground state.", "Another structure of this formula, one from Alexandria in space group P4/mmm too but with its atoms arranged differently, lies 6 meV per atom below the crystal."]}, "run_times": {"this_property": ["r²SCAN single point with electric field gradients (4 atoms, 10,752 k-points): 70 s on 4 vCPUs (Intel Xeon).", "r²SCAN single point with electric field gradients on a coarser k-mesh as a check (4 atoms, 4,096 k-points): 23 s on 4 vCPUs (Intel Xeon).", "r²SCAN single point (4 atoms, 2,106 k-points): 21 s on 4 vCPUs (Intel Xeon).", "Together these used 7.6 vCPU-minutes."]}}